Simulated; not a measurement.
{"formula": "BiOCl", "space_group": "P4/nmm", "property": "point defect", "of": {"defect": "O vacancy"}, "method": {"name": "DD-RSH-CAM supercell at one k-point, with the atoms held where r²SCAN+rVV10 left them after a search in PBEsol, and corrected for its size", "program": "VASP 6.6.1, with our DFT code for the band gap and the permittivities, and pydefect 0.10.1 for the correction", "known_error": "Seven anion vacancies' levels were 0.2 eV from measured ones on average."}, "notes": ["Charges from +2 to −4 were calculated, in a supercell of 48 atoms whose images lie 10.7 Å apart. There, at one mean-value k-point, away from Γ, VASP relaxed 16 defect structures with PBEsol, and then, with r²SCAN+rVV10, the best at each charge that the defect held. A relaxation stops, often at its first step in the second functional, once it is predicted to gain under 4 meV more in the first or 8 meV in the second, and that gain is counted. One that runs out of steps may have up to 50 meV left. The size correction (after Kumagai and Oba) uses a static permittivity of 12 to 59 by axis.", "VASP then ran DD-RSH-CAM on seven of the defect's structures and on the perfect cell, with the atoms held. Those are the states that were stable in r²SCAN or might become so, and the hybrid hasn't tested any other charge. The valence-band top is the perfect cell's highest level, moved by r²SCAN's step from its k-point to the true top, and the gap of 4.1 eV is DD-RSH-CAM's by our DFT code. These values leave out spin–orbit coupling, which narrows the ground state's gap by 0.33 eV. DD-RSH-CAM's share of exact exchange falls from 100% at short range to 18% at long range, which is the inverse of the crystal's electronic permittivity, and is half way between at 0.4 Å.", "A charge more negative than −2 would be unusual for this defect, and isn't counted.", "Only the nearest neighbours are listed, so longer bonds may be left out.", "In our tests on nine oxides of Zn, Cd or main-group metals, DD-RSH-CAM's gap was always wider than the measured one, by 0.7 eV on average. So this gap may be too wide, and levels may lie nearer one edge or both than is given.", "The remaining notes are on the crystal's structure and ground state.", "Without spin–orbit coupling, a wide gap in r²SCAN+rVV10 of an oxide of Bi is typically within about 10% of the measured edge of absorption.", "With spin–orbit coupling a gap in r²SCAN+rVV10 is usually too narrow, so it needn't be nearer the real one than the gap without."], "caution": "Some of these results are doubtful; see the notes after them.", "values": {"host_band_gap_eV": 4.06, "stable_charges": [2, 0], "further_charges_may_be_stable": true, "transition_levels": [{"charges": "+2/0", "above_valence_band_eV": 2.83, "below_conduction_band_eV": 1.23}]}, "structure": {"origin_choice": 2, "cell": {"a": 3.887, "c": 7.377}, "sites": [["Bi", "2c", 0.25, 0.25, 0.17], ["O", "2a", 0.75, 0.25, 0], ["Cl", "2c", 0.25, 0.25, 0.6492]], "relaxed_in": "r²SCAN+rVV10", "starting_structure": "a measured one from the Crystallography Open Database"}, "ground_state": {"method": "r²SCAN+rVV10", "program": "our DFT code", "energy_above_hull_meV_per_atom": 0, "magnetic_order": "none"}, "notes_on_the_results": {"notes": ["As the Fermi level rises through the gap, the defect's charge seems to go from +2 to 0, then −4. (+2/0) lies 2.83 eV above the valence-band top and 1.23 eV below the conduction-band bottom. It takes more than one electron at once (negative U), and there the charge +1 lies 0.13 eV higher. (0/−4) isn't settled, and came out 3.96 eV above the valence-band top and 0.10 eV below the conduction-band bottom. It takes more than one electron at once (negative U), and there the charge −1 lies 0.10 eV higher, −2 lies 0.08 eV higher and −3 lies 0.14 eV higher.", "Counting from the valence-band top, the study from r²SCAN+rVV10's energies, in HSE06's gap of 3.6 eV, has (+2/0) at 2.43 eV. That puts (+2/0) 1.15 eV below HSE06's conduction-band bottom.", "At a charge of +2, its 4 nearest Bi (at first 2.31 Å away) move about 0.25 Å outwards, and its 4 nearest O (at first 2.75 Å away) move about 0.1 Å inwards. At a charge of 0, its 4 nearest Bi (at first 2.31 Å away) move about 0.05 Å inwards, and its 4 nearest O (at first 2.75 Å away) move by under 0.05 Å on average. At a charge of −4, one Bi atom nearby moves 1.1 Å towards the site, and then has 2 O at 2.73 to 2.86 Å, 3 Bi at 2.90 to 2.97 Å and 2 Cl at 3.15 Å.", "That near the conduction-band bottom, and at so high a charge, (0/−4) may not lie in the gap at all, given the error of the correction for the cell's size. At a charge of −4 the defect has more electrons than its kind usually holds. The extra electrons may be trapped on the host's atoms beside it, and no run shows whether they would be lower if trapped far away."]}, "run_times": {"this_property": ["Our DFT code, r²SCAN DFPT permittivity and Born charges with their ground state (6 atoms, 72 k-points, further k-points of its own for the field's response): 16 s on 4 vCPUs (AMD EPYC).", "Our DFT code, RPA@r²SCAN dielectric matrix at one q-point with its ground state (6 atoms, 4 k-points, 1,000 empty bands, 150 eV screening cutoff): 12 s on 16 vCPUs (Intel Xeon).", "Our DFT code, DD-RSH-CAM single point (6 atoms, 72 k-points): 33 s on 16 vCPUs (Intel Xeon).", "Our DFT code, DD-RSH-CAM's screened stand-in single point with band energies (6 atoms, 72 k-points, bands at 3 k-points): 30 s on 16 vCPUs (Intel Xeon).", "Our DFT code, r²SCAN single point, 2 runs (6 atoms): 3 s (72 k-points) and 6 s (384 k-points) on 4 vCPUs (AMD EPYC).", "Our DFT code, r²SCAN single point with band energies, 4 runs (6 atoms, 72 k-points): from 4 s (bands at 10 k-points) to 7 s (bands at 51 k-points) on 4 vCPUs (AMD EPYC), summing to 22 s.", "Our DFT code, HSE06 single point with band energies (6 atoms, 75 k-points, bands at 4 k-points): 16 s on 16 vCPUs (AMD EPYC).", "Our DFT code, r²SCAN single point with band energies (6 atoms, 216 k-points, bands at 4 k-points): 6 s on 4 vCPUs (AMD EPYC).", "Our DFT code, r²SCAN DFPT Γ-point phonons, permittivity and Born charges with their ground state (6 atoms, 72 k-points, further k-points of its own for the field's response): 26 s on 4 vCPUs (AMD EPYC).", "Our DFT code, r²SCAN DFPT Γ-point phonons with their ground state (6 atoms, 300 k-points): 18 s on 16 vCPUs (AMD EPYC).", "pydefect, finite-size charge corrections, 26 runs: 2 to 4 s each on 4 vCPUs (AMD EPYC), summing to 73 s.", "Its runs, timed or not, include those on the perfect crystal, and the semilocal search for the defect's structures."]}}